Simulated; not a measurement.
{"formula": "Rb4CePm3S8", "space_group": "R-3m", "property": "effective masses", "method": {"name": "r²SCAN+rVV10 without spin–orbit coupling or phonons, as the bare bands' conductivity masses, averaged over each edge's carriers at 300 K", "program": "Our DFT code and BoltzTraP2 26.3.1", "known_error": "We have no test on magnets or on bands as narrow as its holes', whose masses depend strongly on the functional, and whose real carriers often hop as small polarons."}, "notes": ["A carrier's mass is the harmonic mean over directions.", "The distance to the next band is the least at one k-point, among the states within 0.1 eV of the edge.", "A density-of-states mass is that of one band with both spins which would hold as many carriers.", "Real 4f levels, which are left out, can lie within the gap, and then take the place of a band edge.", "The moments are held in their order, which a real crystal may have lost at 300 K. Another order, even of nearly the same energy, can halve or double a heavy mass.", "Values are capped at 50 mₑ. A heavier mass is only rough, and the interpolation's noise can make it far too light.", "The calculated cell is nearly 4 copies of a smaller one. That folds the bands, so the next band can be the same one, brought from another wavevector.", "The remaining notes are on the crystal's structure and ground state.", "Pm is calculated as trivalent, with its 4f electrons held in the core, so their moment and levels are left out. Its PAW file is pslibrary's, regenerated with an added f projector that was set by agreement with VASP.", "r²SCAN leaves the 4f electron of trivalent Ce at the Fermi level, which can make an insulator a metal. A partly filled 4f shell has several states in r²SCAN, and a calculation can end in one that is up to 0.1 eV per atom above the lowest.", "Beside the open 4f shell of trivalent Ce, Eu or Yb, the gap in r²SCAN+rVV10 usually opens at the 4f levels, and was 4 to 8 times too narrow in our tests on five oxides.", "r²SCAN+rVV10 can choose the wrong magnetic order, or give one to a crystal that really has none."], "caution": "Some of these results are doubtful; see the notes after them.", "values": {"electron_mass_mₑ": 0.65, "electron_masses_by_direction_mₑ": {"in the ab plane": 0.61, "along c": 0.75}, "electron_density_of_states_mass_mₑ": 0.91, "effective_density_of_conduction_states_at_300_K_per_cm3": 2.2e+19, "distance_to_the_next_conduction_band_of_its_spin_eV": 0.0, "distance_to_the_conduction_bottom_of_the_other_spin_eV": 0.03, "hole_mass_mₑ": "over 50", "hole_masses_by_direction_mₑ": {"in the ab plane": "over 50", "along c": "over 50"}, "hole_density_of_states_mass_mₑ": 16, "effective_density_of_valence_states_at_300_K_per_cm3": 1.6e+21, "distance_to_the_next_valence_band_of_its_spin_eV": 1.96, "distance_to_the_valence_top_of_the_other_spin_eV": 1.94}, "structure": {"cell": {"a": 8.361, "c": 22.866}, "sites": [["Rb", "3a", 0, 0, 0], ["Rb", "9e", 0.5, 0, 0], ["Ce", "3b", 0, 0, 0.5], ["Pm", "9d", 0.5, 0, 0.5], ["S", "6c", 0, 0, 0.2329], ["S", "18h", 0.1653, 0.8347, 0.1003]], "relaxed_in": "r²SCAN+rVV10", "starting_structure": "a calculated one from the Alexandria database"}, "ground_state": {"method": "r²SCAN+rVV10", "program": "our DFT code", "energy_above_hull_meV_per_atom": 0, "magnetic_order_without_the_4f_moments_of_Pm": "ferromagnetic", "kind_of_order_is_decided_in_this_method": false}, "notes_on_the_results": {"notes": ["Two bands of one spin meet at the conduction bottom, to within 5 meV.", "Holes: 800 mₑ in the ab plane and 2800 along c, with a harmonic mean of 1000. Their density-of-states mass, that of one band with both spins which would hold as many carriers as all their valleys do, is 15.7 mₑ. At the edge's own wavevector, the next band of its spin lies 1.96 eV lower. Among the states within 0.1 eV of the edge, that vertical distance is no smaller. The other spin's edge lies about 1.94 eV lower.", "The gap of these bands, 0.67 eV, is well under HSE06's, 2.85, so their edges may be other states than the real ones, or have other shapes.", "The conduction band may be cerium's 4f, which r²SCAN misplaces.", "The remaining notes are on the crystal's structure and ground state.", "The magnetic order is undecided, since the lowest states are too close to rank with confidence. The spins lie 8.4 Å or more apart and hardly couple, so they would be paramagnetic at all but the lowest temperatures."]}, "run_times": {"this_property": ["Our DFT code, r²SCAN+rVV10 single point with band energies, 6 runs (16 atoms, 128 k-points, spin-polarised): from 51 s (bands at 19 k-points) to 2.8 min (bands at 320 k-points) on 16 vCPUs (Intel Xeon), summing to 9.2 min.", "BoltzTraP2, band interpolation and Boltzmann transport (16 atoms, 8 bands, 256 irreducible k-points): 11 s on 4 vCPUs (AMD EPYC).", "Together these used 2.5 vCPU-hours."]}}